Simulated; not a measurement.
{"formula": "Pd2PtGa", "space_group": "Fmmm", "property": "relaxed structure and formation energy", "method": {"name": "r²SCAN", "program": "our DFT code", "known_error": "On alloys and other crystals with few anions or none in our tests, it missed measured formation enthalpies by 0.05 eV per atom and volumes by 1.5% on average. Its competing phases and elements may have used any of our builds. Put on one zero, their energies agreed within 0.13 meV per atom in nine of ten, but about one magnetic run in fifty ended in another state."}, "notes": ["A learned potential took the relaxation's first steps, and DFT finished it. No distortion of lower symmetry was looked for, except any that an order of spins or orbitals brings, so the crystal may be unstable against one.", "The values with spin–orbit coupling rest on a further run, with no atom moved. All the others leave it out. In our tests on six compounds, our DFT code and VASP differed by 0.01 eV per atom on average in the coupling's effect on the formation energy.", "The hull is built from a list of measured and predicted phases of these elements, in the same method. Most of those were relaxed by a learned potential and then loosely by DFT, which in a few left the potential's cell as it was.", "In our tests the cohesive energies of 22 transition metals missed by 0.4 eV per atom on average, and a compound carries its elements' errors in proportion.", "The states at the Fermi level are averaged over about 0.1 eV.", "A label such as Pd1 counts that element's sites, in the structure's order.", "The formation energy is relative to fcc Pd (ferromagnetic in r²SCAN, unlike the real metal; the moments lower that metal by about 10 meV per Pd atom), fcc Pt and α-Ga."], "structure": {"cell": {"a": 7.436, "b": 7.727, "c": 8.269}, "sites": [["Pd", "8f", 0.25, 0.25, 0.25], ["Pd", "8h", 0, 0.1921, 0], ["Pt", "8g", 0.3105, 0, 0], ["Ga", "8i", 0, 0, 0.2457]], "relaxed_in": "r²SCAN", "before_relaxation": {"source": "a calculated one from the Alexandria database", "space_group": "Fmmm", "cell": {"a": 7.551, "b": 7.764, "c": 8.331}, "sites": [["Pd", "8f", 0.25, 0.25, 0.25], ["Pd", "8h", 0, 0.1935, 0], ["Pt", "8g", 0.3083, 0, 0], ["Ga", "8i", 0, 0, 0.2468]]}}, "values": {"formation_energy_eV_per_atom": -0.49, "energy_above_hull_meV_per_atom": 8, "cohesive_energy_eV_per_atom": 4.67, "band_gap_eV": 0.0, "states_at_fermi_level_per_eV_per_atom": 0.57, "unenhanced_sommerfeld_coefficient_mJ_per_K2_per_mol_of_atoms": 1.34, "density_g_per_cm3": 13.35, "volume_Å3_per_atom": 14.85, "magnetic_order": "none", "formation_energy_with_spin_orbit_eV_per_atom": -0.479, "band_gap_with_spin_orbit_eV": 0.0, "states_at_fermi_level_with_spin_orbit_per_eV_per_atom": 0.57, "dimensions_of_bonding": 3, "is_polar": false, "nearest_neighbours_Å": {"Pd–Ga": 2.52, "Pt–Ga": 2.53}, "neighbours": {"Pd1": "4 Ga at 2.68 Å, 4 Pd at 2.82 Å and 4 Pt at 2.86 Å [distorted cuboctahedron]", "Pd2": "2 Ga at 2.52 Å, 4 Pt (2 at 2.75 and 2 at 2.77 Å) and 5 Pd (4 at 2.82 and 1 at 2.97 Å)", "Pt": "4 Ga (2 at 2.53 and 2 at 3.08 Å), 8 Pd (2 at 2.75, 2 at 2.77 and 4 at 2.86 Å) and 1 Pt at 2.82 Å", "Ga": "6 Pd (2 at 2.52 and 4 at 2.68 Å) and 4 Pt (2 at 2.53 and 2 at 3.08 Å)"}, "shortest_distances_of_other_pairs_Å": {"Ga–Ga": 3.72}, "lowest_mixture_of_other_formulas": [{"formula": "Pd13Ga5", "space_group": "C2/m", "share_of_atoms": 0.654, "formation_energy_eV_per_atom": -0.558, "structure_is_from": "the Materials Project"}, {"formula": "Pt3Ga", "space_group": "P4/mbm", "share_of_atoms": 0.273, "formation_energy_eV_per_atom": -0.48, "structure_is_from": "the Materials Project"}, {"formula": "Pd3Pt5", "space_group": "R-3m", "share_of_atoms": 0.073, "formation_energy_eV_per_atom": -0.036, "structure_is_from": "Alexandria"}], "energy_above_that_mixture_meV_per_atom": 8}, "notes_on_the_results": {"notes": ["Another structure of this formula, one built by analogy with a form of Ni₂PtGa, in space group P4/mmm, lies 39 meV per atom above the crystal.", "The relaxed crystal is itself among the listed phases, one from Alexandria.", "No lower state came from starting with parallel or opposed spins."]}, "run_times": {"relaxation_and_ground_state": ["The learned potential PET-MAD, first guess at the structure, which DFT may not use (8 atoms): 11 s on 4 vCPUs (AMD EPYC).", "Our DFT code, r²SCAN single point, 10 runs (8 atoms): from 10 s (75 k-points, spin-polarised) to 22 s (7×7×7 k-mesh, spin-polarised, light settings) on 4 vCPUs (AMD EPYC), summing to 2.6 min.", "Our DFT code, r²SCAN single point, 4 runs (16 atoms, 150 k-points, spin-polarised, light settings): 10 to 19 s each on 16 vCPUs (AMD EPYC), summing to 55 s.", "Our DFT code, r²SCAN relaxation (8 atoms, 7×7×7 k-mesh, 7 steps): 11 s on 16 vCPUs (AMD EPYC).", "Our DFT code, r²SCAN single point with band energies (8 atoms, 384 k-points, bands at 280 k-points): 12 s on 16 vCPUs (AMD EPYC).", "Our DFT code, r²SCAN single point with density of states (8 atoms, 6×6×6 k-mesh, 12×12×12 k-mesh for the density of states): 9 s on 16 vCPUs (AMD EPYC).", "Our DFT code, r²SCAN+SOC single point with density of states (8 atoms, 6×6×6 k-mesh, 12×12×12 k-mesh for the density of states): 22 s on 16 vCPUs (AMD EPYC).", "Together these used 40 vCPU-minutes."]}}